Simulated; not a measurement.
{"formula": "NbRhIn", "space_group": "P6_3/mmc", "property": "optical response and colour of a metal", "method": {"name": "r²SCAN", "program": "our DFT code", "known_error": "In our tests on 21 metals, its reflectance near 633 nm missed the measured one by 4 percentage points in the median, but by 19 to 28 in copper, TiN and AuAl₂, and in an earlier test by 38 in VN."}, "notes": ["The spectrum is that of independent particles, without local fields or spin–orbit coupling. The free electrons' damping isn't calculated, but taken as 0.1 eV. The transitions between bands are smeared by 0.1 eV, and their lifetimes, which would smooth peaks and dips, are left out.", "A reflectance is a flat surface's at normal incidence, and the colour is that of its mirror reflection in daylight. They and ε are means over polarisations. The film is free-standing and has that mean ε, and the sunlight is AM1.5G. The sphere is far smaller than the wavelength, and a value for a range is a mean over photon energy. The dip is the lowest clear local minimum from 390 to 750 nm, and its place is only rough.", "The lowest plasmon is taken as the first energy at which ε₁ rises through zero with an ε₂ under 2, or under 5 if that zero is sharp. The strongest peak of energy loss can lie far higher. Over 8 eV ε₁ often grazes zero, so the plasmon can be many eV wide, and another zero could have counted. Its energy hasn't been tested against measurement."], "structure": {"cell": {"a": 4.661, "c": 5.423}, "sites": [["Nb", "2a", 0, 0, 0], ["Rh", "2c", "1/3", "2/3", 0.25], ["In", "2d", "1/3", "2/3", 0.75]], "relaxed_in": "r²SCAN", "starting_structure": "a calculated one from the Alexandria database"}, "values": {"unscreened_plasma_energy_of_free_electrons_eV": 4.66, "least_unscreened_plasma_energy_over_polarisations_eV": 3.61, "polarisation_of_plasmon_and_onset": "along c", "lowest_plasmon_eV": 13.18, "interband_onset_eV": null, "reflectance_percent": {"450 nm": 62, "550 nm": 61, "633 nm": 61, "650 nm": 60}, "permittivity_at_633_nm": {"ε1": -1.2, "ε2": 30}, "dip_in_reflectance": {"wavelength_nm": 670, "reflectance_percent": 59}, "interband_ε2": {"0.5 eV": 15, "0.75 eV": 17, "1 eV": 48, "1.25 eV": 49, "1.5 eV": 40, "2 eV": 29, "3 eV": 15, "5 eV": 9.6}, "plasmonic_quality_−ε1/ε2_at_633_nm": 0.04, "colour_CIELAB": {"L*": 82, "a*": 1, "b*": 0, "C*": 1}, "sunlight_absorbed_by_an_opaque_piece_percent": 38, "daylight_through_a_10_nm_film_percent": 17, "width_of_hyperbolic_range_eV": 0.0, "absorption_of_a_small_sphere_in_water_um2_per_um3": {"400 to 700 nm": 11, "700 to 1350 nm": 3.5}, "mean_interband_ε2_from_800_to_2500_nm": 35}, "ground_state": {"method": "r²SCAN", "program": "our DFT code", "energy_above_hull_meV_per_atom": 24, "magnetic_order": "none"}, "repeats": [{"of": "a metal's optical spectrum", "report": ["Where the record gives no value, any figure that this repeat has for it isn't a value either.", "Optical spectrum by independent particles, in VASP with r²SCAN, on the structure that r²SCAN relaxed in our DFT code, without local fields or spin–orbit coupling. It takes from our DFT code what the highest bands add to ε₁. The free electrons' damping isn't calculated, but taken as 0.1 eV. VASP smears the transitions by 0.14 eV, against 0.1 in our DFT code, so more of the lowest ones' absorption can show at 0.5 eV. VASP's usual k-meshes left some of the spectrum's values unsettled, so they are all from a denser run.", "The free electrons' plasma energy is 4.54 eV (3.6 across c and 6.0 along c). The plasmon is given for light polarised along c, where the crystal conducts best. That polarisation's ε₁ first rises through zero at 0.77 eV, but with an ε₂ of 27 that is too damped to count as a plasmon. The lowest zero that is sharp, or has little loss, is the plasmon at 13.11 eV.", "The transitions between bands give a mean ε₂ of 17 at 0.5 eV, 45 at 1 eV, 29 at 2 eV, 15 at 3 eV and 9.6 at 5 eV. Up to 8 eV, it has peaks of 51 at 1.2 eV and 15 at 4.6 eV. For light polarised along c, their ε₂ is already over 1 at 0.3 eV, the lowest energy that is looked at, so no onset is given. A clear window, in which it stays under 1 just above the plasmon, is looked for only where the plasmon lies under 5 eV.", "At 633 nm (1.96 eV) the mean ε is −1.5 + 29i, so that −ε₁/ε₂ is 0.05, and a flat surface reflects 60%, as a mean over polarisations. By axis, ε is 6.7 + 26i across c and −18 + 35i along c. By axis it reflects 54% across c and 72% along c, a contrast of 18 points.", "It reflects 61% at 450 nm, 61% at 550 nm and 60% at 650 nm. In daylight that is a lightness L* of 82, with a* = 1 (red is positive and green negative) and b* = 0 (yellow is positive and blue negative), for a chroma of 1.", "An opaque piece absorbs 39% of sunlight (AM1.5G), and a free film 10 nm thick, with its ε averaged over directions, would pass 17% of daylight.", "A sphere of it in water, far smaller than the wavelength, has a cross-section for absorption, in μm² for each μm³, of 11 from 400 to 700 nm and 3.5 from 700 to 1350 nm, as means over photon energy. Between 0.5 and 5 eV its most prominent peak is at 3.46 eV, where it is 41 and ε is −2.1 + 6.2i. By 5 eV it has risen further, to 59. The sphere's plasmon needs ε₁ near −3.5 and a small ε₂.", "From 800 to 2500 nm the transitions between bands give a mean ε₂ of 36. Within that range their ε₂ is 17 at 0.5 eV, 19 at 0.75 eV, 45 at 1 eV, 49 at 1.25 eV and 40 at 1.5 eV.", "From 1.39 eV to 2.74 eV, ε₁ is negative for one polarisation and positive for another, and that is the widest of several such stretches. But to count as hyperbolic it has to be larger in size than ε₂ in both, and no such range is 0.05 eV wide. Within that stretch it comes nearest at 1.86 eV, where ε is 7.2 + 24i across c and −19 + 38i along c.", "These values are from the mean of the spectra on several k-meshes, whose plasma energies are 4.3, 4.3 and 5.0 eV. The scatter of the plasma energy between VASP's k-meshes moves the following too much for them to count, so they are set aside: plasma energy of the free electrons, 4.54 eV; plasmonic quality −ε₁/ε₂ at 633 nm, 0.05."]}], "notes_on_the_results": {"notes": ["The free electrons' plasma energy is 4.66 eV (3.6 across c and 6.2 along c). The plasmon is given for light polarised along c, where the crystal conducts best. That polarisation's ε₁ first rises through zero at 0.79 eV, but with an ε₂ of 26 that is too damped to count as a plasmon. The lowest zero that is sharp, or has little loss, is the plasmon at 13.18 eV. By axis, the lowest plasmons are: 7.51 eV (a zero at 0.56 eV is too damped) across c and none under 8 eV (a zero at 0.79 eV is too damped) along c.", "Up to 8 eV, the mean ε₂ of the transitions between bands has local peaks of 52 at 1.2 eV and 15 at 4.6 eV. For light polarised along c, the ε₂ of the transitions between bands is already over 1 at 0.3 eV, the lowest energy that is looked at, so no onset is given. A clear window, in which it stays under 1 just above the plasmon, is looked for only where the plasmon lies under 5 eV.", "At 633 nm, by axis, ε is 7.5 + 27i across c and −19 + 36i along c. Depending on the polarisation, it reflects 55% across c and 72% along c, a contrast of 18 points by the unrounded values.", "Between 0.5 and 5 eV, a small sphere of it in water absorbs with its most prominent peak at 3.48 eV, where its cross-section for each volume is 41 μm² per μm³ and ε is −2.2 + 6.2i. By 5 eV that cross-section has risen further, to 59. The sphere's plasmon needs ε₁ near −3.5 and a small ε₂.", "From 1.37 eV to 2.74 eV, ε₁ is negative for one polarisation and positive for another, and that is the widest of several such stretches. But to count as hyperbolic it has to be larger in size than ε₂ in both, and no such range is 0.05 eV wide. Within that stretch it comes nearest at 1.88 eV, where ε is 8.5 + 24i across c and −19 + 37i along c."]}, "run_times": {"this_property": ["Our DFT code, r²SCAN single point with independent-particle optics (6 atoms, 800 k-points, 95 bands, k·p interpolation between the k-points): 71 s on 4 vCPUs (AMD EPYC)."]}}